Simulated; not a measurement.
{"series": "The residual resistivity of amorphous Ni–Al–C with Ni:Al about 2:3", "what_changes": "the share of C", "about": "These values are gathered from the members' own records, and the series may have further members that aren't given here. A pair of members is compared in the methods that have both. The methods disagree on it if two put it in opposite orders, each by more than any stated margin, and it's otherwise too close to tell if one is within that margin. Signs are counted likewise. A percentage is null where the mean size is within the margin. Agreement between methods doesn't show that they're right.", "quantities": [{"quantity": "the residual resistivity, in µΩ·cm", "methods_and_checks": ["The Kubo–Greenwood formula on plane-wave DFT in VASP, with our own extrapolation from an added scattering rate η to none, in three glasses of about 140 atoms that a learned potential quenched, with their atoms at rest after relaxations by a learned potential and then PBEsol. The cells' scatter leaves a value unsure by several per cent or more, in all the methods alike, so close members' order is unsure. We haven't tested the size of the glass's cell, or the speed of its quench. This method missed its lab check on glasses. r²SCAN (or PBEsol, for one with moments) was off by a factor of 1.5 on average, where our limit for passing is 1.35, against the measured resistivities of 14 amorphous alloys of transition metals with Si, Al or N. It was too low for 12 of them, and sevenfold too low for the richest in Si. It also put two of Ti with Si in the wrong order, among three pairs that differ only in composition. All were of two elements, only one had N, and none had Cu, Ru, Rh, Ir, B, C, O or two transition metals."], "members": [{"member": "10.0 at.% C", "note": "Up to 7 of a cell's light atoms ended within 1.6 Å of another, and so are bonded to each other. A relaxation stopped early, with forces of up to 0.13 eV/Å and pressures of up to 0.2 GPa.", "r²SCAN": 156.0, "PBEsol": 148.0, "LDA": 145.0}, {"member": "25.0 at.% C", "note": "Up to 29 of a cell's light atoms ended within 1.6 Å of another, and so are bonded to each other. A relaxation stopped early, with forces of up to 0.15 eV/Å and pressures of up to 0.5 GPa.", "r²SCAN": 254.0, "PBEsol": 238.0, "LDA": 235.0}], "agreement": {"margin": 10.0, "all methods": {"on_each_member's_sign": {"agree": 2, "disagree": 0}, "on_each_pair's_order": {"agree": 1, "disagree": 0}}, "PBEsol against r²SCAN": {"on_each_member's_sign": {"agree": 2, "disagree": 0}, "on_each_pair's_order": {"agree": 1, "disagree": 0}, "mean_difference": -12.0, "mean_absolute_difference_as_percent_of_the_mean_size": 5.9, "mean_absolute_difference_in_changes_between_members_as_percent_of_their_mean_size": 8.2}, "LDA against r²SCAN": {"on_each_member's_sign": {"agree": 2, "disagree": 0}, "on_each_pair's_order": {"agree": 1, "disagree": 0}, "mean_difference": -15.0, "mean_absolute_difference_as_percent_of_the_mean_size": 7.3, "mean_absolute_difference_in_changes_between_members_as_percent_of_their_mean_size": 8.2}}}]}